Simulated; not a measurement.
{"formula": "Cs4RbCd3F12", "space_group": "Im-3m", "property": "plasma frequency and Fermi velocity", "method": {"name": "r²SCAN", "program": "The DFT code and BoltzTraP2 26.3.1", "known_error": "In our tests on 28 metals, its plasma frequencies missed the measured ones by 13% in the median and were mostly too high, most of all in the magnets Fe and FeSn, at 1.7 and 2.6 times the measured."}, "notes": ["BoltzTraP2 interpolated the bands from 2600 irreducible k-points. The sums over the Fermi surface are at 300 K, without spin–orbit coupling. The plasma frequency is Drude's, unscreened. All electrons are taken to have one mean free path λ, which isn't calculated. Correlations that make electrons heavier are left out.", "These are the figures of the magnetic order that is given, and can change much with that order.", "The remaining notes are on the crystal's structure and ground state.", "Without a U, r²SCAN can turn an insulating oxide or halide with moments into a metal.", "r²SCAN can give a metal moments that are too large, or that the real one lacks, and can choose the wrong order."], "caution": "The crystal's structure or ground state is in some doubt; see the notes after the results.", "structure": {"cell": {"a": 9.209}, "sites": [["Cs", "8c", 0.25, 0.25, 0.25], ["Rb", "2a", 0, 0, 0], ["Cd", "6b", 0, 0.5, 0.5], ["F", "12d", 0.25, 0, 0.5], ["F", "12e", 0.2762, 0, 0]], "relaxed_in": "r²SCAN", "starting_structure": "a calculated one from the Alexandria database"}, "values": {"plasma_frequency_eV": 0.56, "rms_fermi_velocity_1e5_m_per_s": 1.13, "resistivity_times_mean_free_path_1e-16_ohm_m2": 202, "spin_polarisation_of_current_percent": -99}, "ground_state": {"method": "r²SCAN", "program": "dft", "energy_above_hull_meV_per_atom": 19, "magnetic_order": "ferromagnetic", "kind_of_order_is_decided_in_this_method": false}, "notes_on_the_results": {"notes": ["The mean plasma frequency is 0.03 eV for the majority spin and 0.56 eV for the minority spin, which add in squares. In these sums the two spins have 0.00 and 0.18 states per eV and atom. With one relaxation time, the current's spin polarisation is 99%, in favour of the minority spin.", "The remaining notes are on the crystal's structure and ground state.", "The ground state's Fermi level lies about 0.2 eV below a gap of about 4.9 eV, with 1 hole between them for every 20 atoms. A functional without exact exchange, or a high symmetry, can spread out a carrier that the real crystal traps."]}, "run_times": {"this_property": ["r²SCAN single point with band energies, 18 runs (20 atoms, 7×7×7 k-mesh, spin-polarised): from 18 s (bands at 34 k-points) to 1.7 min (bands at 70 k-points) on 16 vCPUs, summing to 18 min.", "BoltzTraP2, band interpolation and Boltzmann transport, 7 runs (20 atoms, 6 bands): from 2 s (16 irreducible k-points) to 91 s (2,600 irreducible k-points) on 4 vCPUs, summing to 2.1 min.", "Together these used 4.9 vCPU-hours."]}}